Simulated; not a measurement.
{"formula": "Sc4MgRhIr2", "space_group": "R-3m", "property": "orbital make-up of the electronic states", "method": {"name": "r²SCAN, with Löwdin's projections of the states", "program": "our DFT code", "known_error": "In our tests on 61 crystals, our DFT code and VASP agreed within 0.05 eV on a centre and 1 point on a share nine times in ten, but another choice of orbitals often changes a share by 10 to 60% of itself, and typically moves a centre by 0.1 eV, or by 0.3 for an early metal's d and 0.7 for a metal's p."}, "notes": ["Our DFT code projects the states on free atoms' orbitals, made orthogonal by Löwdin's method, and our own script averages over energy, so counts and shares are approximate.", "A shell's centre is the mean energy of the middle 80% of its filled states, over all its element's atoms, and its marks are the means around their 10% and 90% points. Its count includes its share of the bonds, so a formally empty shell has one too.", "Energies are from the Fermi level, and states are counted down to −12 eV, or −17 for Sc 3d. A shell may have gaps between its marks, so its centre is a mean and needn't be a level. Weight in a distant band can pull a mark far out, and the centre too.", "Densities of states are of both spins, and are converged to about 5%, except beside narrow peaks and in dips. Those at the Fermi level are averaged over about 0.1 eV, so beside a steep edge they take in its tail.", "The d shell of Sc is wide enough to take in part of the neighbours' states, so its weight in the filled states and at the Fermi level can be too high.", "These states are calculated without spin–orbit coupling, which would split Ir 5d."], "caution": "Some of these results are doubtful; see the notes after them.", "structure": {"cell": {"a": 4.61, "c": 22.766}, "sites": [["Sc", "6c", 0, 0, 0.129], ["Sc", "6c", 0, 0, 0.38], ["Mg", "3a", 0, 0, 0], ["Rh", "3b", 0, 0, 0.5], ["Ir", "6c", 0, 0, 0.2521]], "relaxed_in": "r²SCAN", "starting_structure": "a calculated one from the Alexandria database"}, "values": {"filled_shells": {"Sc 3d": {"electrons_per_atom": 1.9, "centre_eV": -2.4, "lower_mark_eV": -4.2, "upper_mark_eV": -0.4}, "Rh 4d": {"electrons_per_atom": 8.4, "centre_eV": -2.81, "lower_mark_eV": -4.0, "upper_mark_eV": -1.8}, "Ir 5d": {"electrons_per_atom": 8.1, "centre_eV": -2.92, "lower_mark_eV": -3.9, "upper_mark_eV": -1.9}}, "states_at_the_fermi_level_per_eV_per_atom": 0.31, "mean_states_per_eV_per_atom_in_ranges_from_the_fermi_level": {"−1.5 to 0 eV": 0.41, "−0.3 to 0 eV": 0.39, "0 to 0.3 eV": 0.29, "0 to 1.5 eV": 0.7}, "shares_at_the_fermi_level_percent": {"Sc 3d": 44, "Ir 5d": 8, "Rh 4d": 4, "the rest": 44}, "states_at_the_fermi_level_per_eV_per_atom_of_its_element": {"Sc 3d": 0.28, "Rh 4d": 0.087, "Ir 5d": 0.1}}, "ground_state": {"method": "r²SCAN", "program": "our DFT code", "energy_above_hull_meV_per_atom": 0, "magnetic_order": "none"}, "notes_on_the_results": {"notes": ["Within 1.5 eV of the Fermi level the density of states, per eV and atom and averaged over about 0.1 eV, is highest (1.26) at +1.30 eV. Within 1.5 eV of the Fermi level it is lowest (0.27) at −0.90 eV.", "The rest of the states lies in shells that aren't named, such as most elements' outer s, or in no orbital, as between the atoms. At the Fermi level it is so large that the named shells are a poor description. Most metals' empty p shells aren't projected on, so their neighbours' counts and shares take in part of that weight."]}, "run_times": {"this_property": ["Our DFT code, r²SCAN single point with density of states (8 atoms, 9×9×9 k-mesh, 17×17×17 k-mesh for the density of states): 21 s on 16 vCPUs (AMD EPYC)."]}}